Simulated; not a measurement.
{"material": "ZnS₀.₂₅Se₀.₅₆₂₅Te₀.₁₈₇₅/Al₀.₃₁₂₅Ga₀.₆₈₇₅As on Ge(110)", "family": "junctions between semiconductors of different families", "design": {"substrate": "Ge", "face": "110", "first": "ZnS0.25Se0.5625Te0.1875", "second": "Al0.3125Ga0.6875As"}, "junction": "ZnS₀.₂₅Se₀.₅₆₂₅Te₀.₁₈₇₅/Al₀.₃₁₂₅Ga₀.₆₈₇₅As on Ge(110)", "substrate": "Ge", "face": "110", "method": "VASP. Each layer is strained to the substrate's lattice and relaxed in r²SCAN+rVV10. Its band edges are HSE06's, plus the shift that spin–orbit coupling gives the valence edge in r²SCAN. A superlattice of the two, relaxed in r²SCAN, lines them up. An alloy's conduction edge is the centre of its lowest unfolded valley. Its valence edge comes from the centre of its cell's three top levels, split again by the standard three-band formula, with its parents' calculated splitting under this strain and the cell's own strength of spin–orbit coupling.", "check_against_measurements": {"summary": "Against 14 measured junctions between families, the barrier for holes missed by 0.38 eV on average and by up to 0.75. Ten have germanium or its tin alloy as one side, six of them from one laboratory, and all ten steps came out too large in size. Only two join a III–V to a II–VI, and both came out about 0.2 eV too small. The other two, with silicon and copper chloride, came out 0.6 eV too small, and silicon-rich layers were left out of these rules after that was seen. Ten were measured on (001), where the offset depends on the interface's make-up, and all were calculated on (110). Barriers for electrons missed by 0.34 on average, their changes were no better than predicting none, and the gaps weren't scored.", "properties": {"barrier for holes": {"bar": "missed, with values 0.38 eV off on average against a bar of 0.34, though its error in a change is 0.17 where predicting no change has 0.49", "least_change_taken_as_resolved": "0.65 eV"}}, "failed": {"barrier for electrons": "an error in a change of 0.34 eV, against a bar of 0.17 and 0.33 for predicting no change"}}, "limits": "The atoms are at rest and the interfaces abrupt. Each layer is taken as coherent and uniform, whether or not it could be grown so. This method's gaps are mostly too small, by up to about 0.3 eV in cubic III–V compounds, 0.5 in cubic II–VI ones and 0.9 in ZnO, so it can close a narrow gap that is really open. Real interfaces between families mix and dope each other, which is left out. Against the centre of the top levels in cells of 256 atoms, in r²SCAN without spin–orbit coupling, an alloy's valence edge was mostly within 0.04 eV, but up to 0.12 too low in alloys of very unlike anions, whose highest, partly localised level lay up to 0.18 above it. The small cell also mixes the valleys, so the conduction edge can lie 0.3 eV above the cell's lowest level, and is then uncertain by about 0.1.", "definition": "A barrier is the step in energy that a carrier meets in passing from the first layer into the second, as the mean of the superlattice's two interfaces. For electrons it is the second layer's conduction edge less the first's, and for holes the first layer's valence edge less the second's.", "barriers_eV": {"HSE06": {"electrons": 0.23, "holes": -0.64}, "HSE06 with spin–orbit coupling": {"electrons": 0.23, "holes": -0.592}}, "alignment_as_calculated": "of type II, with electrons in the first layer and holes in the second, whose edges lie 1.49 eV apart, though its smaller barrier is near enough to zero for the method's error to change the type", "first_layer": {"material": "ZnS0.25Se0.5625Te0.1875", "cell": "one special quasirandom structure of 32 atoms", "unstrained_a_by_Vegards_law_A": 5.661, "mean_strain_in_plane_percent": -0.19, "strain_along_growth_axis_percent": 0.2, "mean_tensile_stress_in_plane_GPa": -0.2, "mean_bond_lengths_A": {"Zn–S": 2.362, "Zn–Se": 2.45, "Zn–Te": 2.581}, "band_gap_eV": {"HSE06": 2.233, "HSE06 with spin–orbit coupling": 2.082}, "HSE06_valleys_above_conduction_edge_eV": {"Γ": [0.0], "L": [1.18, 1.18, 1.14, 1.14], "X": [1.3, 1.29, 1.23], "Δ": [1.42, 1.41, 1.35]}, "splitting_of_top_two_valence_bands_from_its_parents_under_this_strain_eV": 0.014, "small_cells_own_highest_level_above_the_valence_edge_eV": 0.142, "structure_before_relaxing": {"cell_A": [[7.99, 0.0, 0.0], [0.0, 11.3, 0.0], [0.0, 0.0, 8.015]], "symbols": ["Zn", "S", "Zn", "S", "Zn", "Se", "Zn", "Se", "Zn", "Se", "Zn", "Se", "Zn", "Se", "Zn", "Se", "Zn", "S", "Zn", "Te", "Zn", "Se", "Zn", "Te", "Zn", "S", "Zn", "Te", "Zn", "Se", "Zn", "Se"], "positions_A": [[0.0, 0.0, 1.002], [0.0, 1.412, 3.006], [1.998, 2.825, 3.006], [1.998, 4.238, 1.002], [0.0, 0.0, 5.01], [0.0, 1.412, 7.013], [1.998, 2.825, 7.013], [1.998, 4.238, 5.01], [0.0, 5.65, 1.002], [0.0, 7.062, 3.006], [1.998, 8.475, 3.006], [1.998, 9.888, 1.002], [0.0, 5.65, 5.01], [0.0, 7.062, 7.013], [1.998, 8.475, 7.013], [1.998, 9.888, 5.01], [3.995, 0.0, 1.002], [3.995, 1.412, 3.006], [5.993, 2.825, 3.006], [5.993, 4.238, 1.002], [3.995, 0.0, 5.01], [3.995, 1.412, 7.013], [5.993, 2.825, 7.013], [5.993, 4.238, 5.01], [3.995, 5.65, 1.002], [3.995, 7.062, 3.006], [5.993, 8.475, 3.006], [5.993, 9.888, 1.002], [3.995, 5.65, 5.01], [3.995, 7.062, 7.013], [5.993, 8.475, 7.013], [5.993, 9.888, 5.01]]}, "structure_after_relaxing": {"cell_A": [[7.99, 0.0, 0.0], [0.0, 11.3, 0.0], [0.0, 0.0, 8.022]], "symbols": ["Zn", "S", "Zn", "S", "Zn", "Se", "Zn", "Se", "Zn", "Se", "Zn", "Se", "Zn", "Se", "Zn", "Se", "Zn", "S", "Zn", "Te", "Zn", "Se", "Zn", "Te", "Zn", "S", "Zn", "Te", "Zn", "Se", "Zn", "Se"], "positions_A": [[0.099, 0.103, 1.075], [0.07, 1.403, 3.022], [2.001, 2.805, 2.962], [2.011, 4.222, 1.038], [0.026, 0.023, 4.944], [0.069, 1.398, 7.009], [2.004, 2.931, 7.078], [2.012, 4.212, 4.985], [0.148, 5.651, 1.01], [0.045, 7.077, 3.008], [2.053, 8.471, 3.011], [2.008, 9.903, 1.035], [0.105, 5.696, 5.009], [0.057, 7.077, 7.021], [2.007, 8.557, 7.02], [2.007, 9.901, 4.985], [3.902, 0.113, 1.072], [3.937, 1.41, 3.02], [6.004, 2.557, 3.009], [5.982, 4.218, 1.035], [3.968, 0.044, 4.948], [3.918, 1.394, 7.011], [5.98, 2.662, 7.022], [5.982, 4.218, 4.986], [3.85, 5.703, 1.071], [3.932, 7.068, 3.008], [5.916, 8.342, 3.075], [5.988, 9.904, 1.02], [3.891, 5.747, 4.945], [3.941, 7.066, 7.018], [5.987, 8.42, 6.928], [5.981, 9.906, 4.976]]}}, "second_layer": {"material": "Al0.3125Ga0.6875As", "cell": "one special quasirandom structure of 32 atoms", "unstrained_a_by_Vegards_law_A": 5.656, "mean_strain_in_plane_percent": -0.11, "strain_along_growth_axis_percent": 0.04, "mean_tensile_stress_in_plane_GPa": -0.2, "mean_bond_lengths_A": {"Al–As": 2.447, "Ga–As": 2.448}, "band_gap_eV": {"HSE06": 1.822, "HSE06 with spin–orbit coupling": 1.719}, "HSE06_valleys_above_conduction_edge_eV": {"Γ": [0.0], "X": [0.22, 0.22, 0.21], "L": [0.26, 0.23, 0.22, 0.21], "Δ": [0.25, 0.25, 0.24]}, "splitting_of_top_two_valence_bands_from_its_parents_under_this_strain_eV": 0.009, "small_cells_own_highest_level_above_the_valence_edge_eV": -0.002, "structure_before_relaxing": {"cell_A": [[7.99, 0.0, 0.0], [0.0, 11.3, 0.0], [0.0, 0.0, 8.004]], "symbols": ["Al", "As", "Ga", "As", "Al", "As", "Al", "As", "Ga", "As", "Al", "As", "Ga", "As", "Ga", "As", "Al", "As", "Ga", "As", "Ga", "As", "Ga", "As", "Ga", "As", "Ga", "As", "Ga", "As", "Ga", "As"], "positions_A": [[0.0, 0.0, 1.0], [0.0, 1.412, 3.001], [1.998, 2.825, 3.001], [1.998, 4.238, 1.0], [0.0, 0.0, 5.002], [0.0, 1.412, 7.003], [1.998, 2.825, 7.003], [1.998, 4.238, 5.002], [0.0, 5.65, 1.0], [0.0, 7.062, 3.001], [1.998, 8.475, 3.001], [1.998, 9.888, 1.0], [0.0, 5.65, 5.002], [0.0, 7.062, 7.003], [1.998, 8.475, 7.003], [1.998, 9.888, 5.002], [3.995, 0.0, 1.0], [3.995, 1.412, 3.001], [5.993, 2.825, 3.001], [5.993, 4.238, 1.0], [3.995, 0.0, 5.002], [3.995, 1.412, 7.003], [5.993, 2.825, 7.003], [5.993, 4.238, 5.002], [3.995, 5.65, 1.0], [3.995, 7.062, 3.001], [5.993, 8.475, 3.001], [5.993, 9.888, 1.0], [3.995, 5.65, 5.002], [3.995, 7.062, 7.003], [5.993, 8.475, 7.003], [5.993, 9.888, 5.002]]}, "structure_after_relaxing": {"cell_A": [[7.99, 0.0, 0.0], [0.0, 11.3, 0.0], [0.0, 0.0, 8.002]], "symbols": ["Al", "As", "Ga", "As", "Al", "As", "Al", "As", "Ga", "As", "Al", "As", "Ga", "As", "Ga", "As", "Al", "As", "Ga", "As", "Ga", "As", "Ga", "As", "Ga", "As", "Ga", "As", "Ga", "As", "Ga", "As"], "positions_A": [[-0.001, 0.001, 0.998], [0.0, 1.411, 3.001], [1.998, 2.831, 3.002], [1.999, 4.238, 0.999], [-0.0, 0.005, 5.004], [0.0, 1.414, 7.003], [1.997, 2.828, 7.0], [1.998, 4.24, 5.003], [-0.001, 5.65, 1.003], [0.001, 7.063, 3.002], [1.999, 8.474, 3.0], [1.997, 9.888, 1.001], [-0.001, 5.65, 4.999], [-0.001, 7.06, 7.001], [1.999, 8.473, 7.001], [1.996, 9.887, 5.0], [3.996, -0.003, 0.998], [3.995, 1.411, 2.999], [5.993, 2.829, 3.003], [5.992, 4.237, 1.0], [3.997, 0.0, 5.002], [3.994, 1.413, 7.003], [5.992, 2.827, 7.001], [5.992, 4.239, 5.003], [3.996, 5.651, 1.002], [3.995, 7.061, 3.001], [5.991, 8.47, 3.001], [5.993, 9.887, 1.002], [3.996, 5.65, 4.999], [3.995, 7.059, 7.002], [5.991, 8.472, 7.002], [5.995, 9.886, 5.0]]}}, "superlattice_before_relaxing": {"cell_A": [[7.99, 0.0, 0.0], [0.0, 11.3, 0.0], [0.0, 0.0, 32.049]], "symbols": ["Zn", "S", "Zn", "S", "Zn", "Se", "Zn", "Se", "Zn", "Se", "Zn", "Se", "Zn", "Se", "Zn", "Se", "Zn", "S", "Zn", "Te", "Zn", "Se", "Zn", "Te", "Zn", "S", "Zn", "Te", "Zn", "Se", "Zn", "Se", "Zn", "S", "Zn", "S", "Zn", "Se", "Zn", "Se", "Zn", "Se", "Zn", "Se", "Zn", "Se", "Zn", "Se", "Zn", "S", "Zn", "Te", "Zn", "Se", "Zn", "Te", "Zn", "S", "Zn", "Te", "Zn", "Se", "Zn", "Se", "Al", "As", "Ga", "As", "Al", "As", "Al", "As", "Ga", "As", "Al", "As", "Ga", "As", "Ga", "As", "Al", "As", "Ga", "As", "Ga", "As", "Ga", "As", "Ga", "As", "Ga", "As", "Ga", "As", "Ga", "As", "Al", "As", "Ga", "As", "Al", "As", "Al", "As", "Ga", "As", "Al", "As", "Ga", "As", "Ga", "As", "Al", "As", "Ga", "As", "Ga", "As", "Ga", "As", "Ga", "As", "Ga", "As", "Ga", "As", "Ga", "As"], "positions_A": [[0.099, 0.103, 1.075], [0.07, 1.403, 3.022], [2.001, 2.805, 2.962], [2.011, 4.222, 1.038], [0.026, 0.023, 4.944], [0.069, 1.398, 7.009], [2.004, 2.931, 7.078], [2.012, 4.212, 4.985], [0.148, 5.651, 1.01], [0.045, 7.077, 3.008], [2.053, 8.471, 3.011], [2.008, 9.903, 1.035], [0.105, 5.696, 5.009], [0.057, 7.077, 7.021], [2.007, 8.557, 7.02], [2.007, 9.901, 4.985], [3.902, 0.113, 1.072], [3.937, 1.41, 3.02], [6.004, 2.557, 3.009], [5.982, 4.218, 1.035], [3.968, 0.044, 4.948], [3.918, 1.394, 7.011], [5.98, 2.662, 7.022], [5.982, 4.218, 4.986], [3.85, 5.703, 1.071], [3.932, 7.068, 3.008], [5.916, 8.342, 3.075], [5.988, 9.904, 1.02], [3.891, 5.747, 4.945], [3.941, 7.066, 7.018], [5.987, 8.42, 6.928], [5.981, 9.906, 4.976], [0.099, 0.103, 9.097], [0.07, 1.403, 11.044], [2.001, 2.805, 10.984], [2.011, 4.222, 9.061], [0.026, 0.023, 12.967], [0.069, 1.398, 15.032], [2.004, 2.931, 15.1], [2.012, 4.212, 13.008], [0.148, 5.651, 9.033], [0.045, 7.077, 11.03], [2.053, 8.471, 11.033], [2.008, 9.903, 9.057], [0.105, 5.696, 13.032], [0.057, 7.077, 15.043], [2.007, 8.557, 15.042], [2.007, 9.901, 13.007], [3.902, 0.113, 9.095], [3.937, 1.41, 11.043], [6.004, 2.557, 11.031], [5.982, 4.218, 9.057], [3.968, 0.044, 12.971], [3.918, 1.394, 15.034], [5.98, 2.662, 15.044], [5.982, 4.218, 13.008], [3.85, 5.703, 9.093], [3.932, 7.068, 11.03], [5.916, 8.342, 11.097], [5.988, 9.904, 9.042], [3.891, 5.747, 12.967], [3.941, 7.066, 15.04], [5.987, 8.42, 14.95], [5.981, 9.906, 12.998], [7.989, 0.001, 17.043], [0.0, 1.411, 19.045], [1.998, 2.831, 19.047], [1.999, 4.238, 17.043], [7.99, 0.005, 21.048], [0.0, 1.414, 23.047], [1.997, 2.828, 23.045], [1.998, 4.24, 21.047], [7.989, 5.65, 17.047], [0.001, 7.063, 19.047], [1.999, 8.474, 19.044], [1.997, 9.888, 17.046], [7.989, 5.65, 21.044], [7.99, 7.06, 23.045], [1.999, 8.473, 23.046], [1.996, 9.887, 21.044], [3.996, 11.297, 17.042], [3.995, 1.411, 19.043], [5.993, 2.829, 19.047], [5.992, 4.237, 17.044], [3.997, 0.0, 21.047], [3.994, 1.413, 23.048], [5.992, 2.827, 23.045], [5.992, 4.239, 21.047], [3.996, 5.651, 17.047], [3.995, 7.061, 19.045], [5.991, 8.47, 19.046], [5.993, 9.887, 17.046], [3.996, 5.65, 21.044], [3.995, 7.059, 23.046], [5.991, 8.472, 23.046], [5.995, 9.886, 21.045], [7.989, 0.001, 25.045], [0.0, 1.411, 27.047], [1.998, 2.831, 27.049], [1.999, 4.238, 25.045], [7.99, 0.005, 29.051], [0.0, 1.414, 31.049], [1.997, 2.828, 31.047], [1.998, 4.24, 29.049], [7.989, 5.65, 25.049], [0.001, 7.063, 27.049], [1.999, 8.474, 27.046], [1.997, 9.888, 25.048], [7.989, 5.65, 29.046], [7.99, 7.06, 31.047], [1.999, 8.473, 31.048], [1.996, 9.887, 29.046], [3.996, 11.297, 25.044], [3.995, 1.411, 27.045], [5.993, 2.829, 27.049], [5.992, 4.237, 25.046], [3.997, 0.0, 29.049], [3.994, 1.413, 31.05], [5.992, 2.827, 31.047], [5.992, 4.239, 29.049], [3.996, 5.651, 25.049], [3.995, 7.061, 27.047], [5.991, 8.47, 27.048], [5.993, 9.887, 25.048], [3.996, 5.65, 29.046], [3.995, 7.059, 31.048], [5.991, 8.472, 31.048], [5.995, 9.886, 29.047]]}, "superlattice_after_relaxing": {"cell_A": [[7.99, 0.0, 0.0], [0.0, 11.3, 0.0], [0.0, 0.0, 32.049]], "symbols": ["Zn", "S", "Zn", "S", "Zn", "Se", "Zn", "Se", "Zn", "Se", "Zn", "Se", "Zn", "Se", "Zn", "Se", "Zn", "S", "Zn", "Te", "Zn", "Se", "Zn", "Te", "Zn", "S", "Zn", "Te", "Zn", "Se", "Zn", "Se", "Zn", "S", "Zn", "S", "Zn", "Se", "Zn", "Se", "Zn", "Se", "Zn", "Se", "Zn", "Se", "Zn", "Se", "Zn", "S", "Zn", "Te", "Zn", "Se", "Zn", "Te", "Zn", "S", "Zn", "Te", "Zn", "Se", "Zn", "Se", "Al", "As", "Ga", "As", "Al", "As", "Al", "As", "Ga", "As", "Al", "As", "Ga", "As", "Ga", "As", "Al", "As", "Ga", "As", "Ga", "As", "Ga", "As", "Ga", "As", "Ga", "As", "Ga", "As", "Ga", "As", "Al", "As", "Ga", "As", "Al", "As", "Al", "As", "Ga", "As", "Al", "As", "Ga", "As", "Ga", "As", "Al", "As", "Ga", "As", "Ga", "As", "Ga", "As", "Ga", "As", "Ga", "As", "Ga", "As", "Ga", "As"], "positions_A": [[0.091, 0.11, 1.018], [0.07, 1.321, 3.035], [2.008, 2.704, 2.969], [2.012, 4.159, 1.038], [0.026, -0.053, 4.949], [0.066, 1.319, 7.015], [2.007, 2.844, 7.067], [2.016, 4.132, 4.977], [0.147, 5.652, 0.962], [0.053, 7.004, 3.018], [2.052, 8.41, 2.993], [2.007, 9.861, 1.007], [0.113, 5.621, 5.012], [0.062, 6.997, 7.027], [2.015, 8.475, 7.011], [2.008, 9.826, 4.978], [3.91, 0.122, 1.0], [3.943, 1.323, 3.028], [6.006, 2.471, 2.987], [5.982, 4.182, 1.032], [3.972, -0.039, 4.949], [3.925, 1.315, 7.014], [5.981, 2.595, 7.017], [5.989, 4.142, 4.965], [3.855, 5.711, 1.048], [3.926, 7.0, 3.035], [5.917, 8.254, 3.088], [5.987, 9.863, 1.058], [3.896, 5.666, 4.954], [3.949, 6.987, 7.024], [5.995, 8.345, 6.942], [5.986, 9.825, 4.983], [0.097, 0.02, 9.101], [0.071, 1.331, 11.039], [2.003, 2.737, 10.966], [2.012, 4.146, 9.044], [0.011, -0.073, 12.932], [0.008, 1.329, 15.005], [1.996, 2.831, 15.082], [2.012, 4.127, 12.988], [0.15, 5.578, 9.042], [0.046, 6.993, 11.046], [2.047, 8.4, 11.034], [2.008, 9.824, 9.052], [0.095, 5.609, 13.048], [0.008, 7.049, 15.038], [2.0, 8.513, 15.117], [2.003, 9.818, 13.017], [3.903, 0.034, 9.099], [3.936, 1.335, 11.044], [6.004, 2.485, 11.058], [5.985, 4.138, 9.07], [3.976, -0.053, 12.948], [3.975, 1.329, 15.025], [5.982, 2.753, 15.24], [5.98, 4.125, 13.057], [3.852, 5.624, 9.096], [3.925, 6.987, 11.034], [5.913, 8.251, 11.123], [5.987, 9.819, 9.063], [3.903, 5.66, 12.964], [3.98, 7.043, 15.01], [5.982, 8.505, 15.098], [5.979, 9.822, 13.009], [7.992, 0.017, 17.062], [-0.003, 1.491, 19.022], [1.996, 2.911, 19.047], [1.994, 4.271, 17.015], [7.991, 0.083, 21.032], [0.002, 1.488, 23.038], [1.997, 2.906, 23.051], [1.997, 4.315, 21.052], [7.991, 5.664, 17.107], [-0.0, 7.146, 19.046], [1.998, 8.557, 19.048], [1.993, 9.937, 17.052], [7.99, 5.728, 21.044], [7.992, 7.141, 23.042], [1.999, 8.556, 23.048], [1.994, 9.963, 21.048], [3.986, 11.311, 17.074], [3.995, 1.493, 19.027], [5.991, 2.914, 19.087], [5.992, 4.278, 17.079], [3.995, 0.077, 21.033], [3.991, 1.489, 23.039], [5.991, 2.899, 23.053], [5.992, 4.318, 21.073], [3.99, 5.658, 17.093], [3.993, 7.144, 19.034], [5.991, 8.56, 19.041], [5.99, 9.939, 17.031], [3.995, 5.729, 21.04], [3.992, 7.138, 23.044], [5.99, 8.55, 23.044], [5.995, 9.964, 21.045], [7.991, 0.079, 25.039], [-0.006, 1.477, 27.05], [1.998, 2.887, 27.066], [1.999, 4.307, 25.062], [8.004, 0.089, 29.072], [0.048, 1.479, 31.074], [2.001, 2.939, 31.081], [1.995, 4.315, 29.061], [7.991, 5.726, 25.041], [-0.003, 7.145, 27.032], [2.0, 8.543, 27.032], [1.997, 9.968, 25.047], [8.0, 5.73, 29.023], [8.025, 7.074, 31.055], [2.0, 8.505, 30.959], [1.995, 9.968, 29.022], [3.995, 11.375, 25.036], [4.001, 1.477, 27.043], [5.992, 2.905, 27.021], [5.992, 4.317, 25.035], [3.985, 0.081, 29.063], [3.952, 1.48, 31.058], [5.993, 2.777, 30.879], [5.994, 4.323, 29.004], [3.994, 5.727, 25.05], [3.999, 7.14, 27.047], [5.991, 8.561, 27.033], [5.993, 9.971, 25.036], [3.984, 5.725, 29.048], [3.958, 7.071, 31.085], [5.989, 8.405, 30.923], [5.997, 9.965, 29.044]]}, "run_times": ["r²SCAN+rVV10 relaxation of a strained layer in VASP, 2 runs (32 atoms): 751 to 2,757 s each on 16 vCPUs (AMD EPYC).", "r²SCAN and HSE06 levels of a strained layer in VASP, 2 runs (32 atoms): 1,560 to 2,551 s each on 16 vCPUs (AMD EPYC, Intel Xeon).", "r²SCAN levels of a strained layer, without and with spin–orbit coupling, in VASP, 2 runs (32 atoms): 655 to 730 s each on 16 vCPUs (AMD EPYC).", "r²SCAN relaxation of the superlattice in VASP (128 atoms): 3,824 s on 60 vCPUs (Intel Xeon)."]}